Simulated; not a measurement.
{"formula": "HfCoZnAl", "space_group": "F-43m", "property": "relaxed structure and formation energy", "method": {"name": "r²SCAN", "program": "dft", "known_error": "On magnetic metals in our tests, it missed measured formation enthalpies by 0.08 eV per atom and volumes by 2% on average. Its competing phases and elements may have used any of our builds. Put on one zero, their energies agreed within 0.13 meV per atom in nine of ten, but about one magnetic run in fifty ended in another state."}, "notes": ["A learned potential took the relaxation's first steps, and DFT finished it. No distortion of lower symmetry was looked for, except any that an order of spins or orbitals brings, so the crystal may be unstable against one.", "The values with spin–orbit coupling rest on a further run, with no atom moved and the spins started along c. All the others leave it out.", "The hull is built from a list of measured and predicted phases of these elements, in the same method. Most of those were relaxed by a learned potential and then loosely by DFT, which in a few left the potential's cell as it was.", "In our tests the cohesive energies of 22 transition metals missed by 0.4 eV per atom on average, and a compound carries its elements' errors in proportion.", "The states at the Fermi level are averaged over about 0.1 eV.", "Our list of phases has no other structure of this formula, so none was compared.", "r²SCAN puts the magnetic metals Cr, Fe and Co too low in energy beside many of their compounds, so one that has been made can seem unstable, most of all where that element is among its competing phases. In our tests, the formation energies of CoSb, Co₂P, Zr₂Co, HfCo₂, FeGe, FeSi and Cr₃Si lay about 0.1 to 0.2 eV per atom above measured ones, but those of Pt's alloys with Cr or Fe (CrPt₃, FePt, FePt₃ and Fe₃Pt) lay about as far below.", "r²SCAN can give a metal moments that are too large, or that the real one lacks, and can choose the wrong order."], "caution": "Some of these results are doubtful; see the notes after them.", "values": {"formation_energy_eV_per_atom": -0.346, "energy_above_hull_meV_per_atom": 110, "cohesive_energy_eV_per_atom": 4.38, "band_gap_eV": 0.0, "states_at_fermi_level_per_eV_per_atom": 0.18, "unenhanced_sommerfeld_coefficient_mJ_per_K2_per_mol_of_atoms": 0.42, "density_g_per_cm3": 9.37, "volume_Å3_per_atom": 14.61, "magnetic_order": "antiferromagnetic", "kind_of_order_is_decided_in_this_method": true, "net_moment_μB_per_formula_unit": 0.0, "formation_energy_with_spin_orbit_eV_per_atom": -0.346, "band_gap_with_spin_orbit_eV": 0.0, "states_at_fermi_level_with_spin_orbit_per_eV_per_atom": 0.18, "dimensions_of_bonding": 3, "is_polar": false, "nearest_neighbours_Å": {"Co–Al": 2.67, "Hf–Zn": 2.67}, "neighbours": {"Hf": "4 Zn at 2.67 Å, 4 Co at 2.67 Å and 6 Al at 3.08 Å", "Co": "4 Al at 2.67 Å, 4 Hf at 2.67 Å and 6 Zn at 3.08 Å", "Zn": "4 Hf at 2.67 Å, 4 Al at 2.67 Å and 6 Co at 3.08 Å", "Al": "4 Co at 2.67 Å, 4 Zn at 2.67 Å and 6 Hf at 3.08 Å"}, "lowest_mixture_of_other_formulas": [{"formula": "Co2HfAl", "space_group": "Fm-3m", "share_of_atoms": 0.5, "formation_energy_eV_per_atom": -0.554, "structure_is_from": "the Materials Project"}, {"formula": "HfZn2Al", "space_group": "P4/mmm", "share_of_atoms": 0.5, "formation_energy_eV_per_atom": -0.358, "structure_is_by_analogy": true}], "energy_above_that_mixture_meV_per_atom": 110}, "structure": {"cell": {"a": 6.16}, "sites": [["Hf", "4a", 0, 0, 0], ["Co", "4c", 0.25, 0.25, 0.25], ["Zn", "4d", 0.75, 0.75, 0.75], ["Al", "4b", 0.5, 0.5, 0.5]], "relaxed_in": "r²SCAN", "before_relaxation": {"source": "a calculated one from the Open Quantum Materials Database", "space_group": "F-43m", "cell": {"a": 6.173}, "sites": [["Hf", "4a", 0, 0, 0], ["Co", "4c", 0.25, 0.25, 0.25], ["Zn", "4d", 0.75, 0.75, 0.75], ["Al", "4b", 0.5, 0.5, 0.5]]}}, "notes_on_the_results": {"notes": ["The formation energy is relative to hcp Hf, ferromagnetic fcc Co (lower in r²SCAN than its usual form), hcp Zn and fcc Al.", "In its magnetic order, a distortion strains the crystal by up to 0.3% and shifts atoms by up to 0.01 Å, which is averaged out in the structure that is given.", "It has no gap, as the valence and conduction bands overlap, by at least 0.35 eV.", "With spin–orbit coupling it has no gap, as the valence and conduction bands overlap by at least 0.33 eV. Without it there is none, as they overlap by at least 0.35 eV. The two overlaps come from different k-points, so a change in them needn't all be the coupling's."]}, "run_times": {"relaxation_and_ground_state": ["The learned potential PET-OMat, first guess at the structure, which DFT may not use (4 atoms): 9 s on 4 vCPUs (AMD EPYC).", "r²SCAN single point, 7 runs: from 5 s (4 atoms, 8×8×8 k-mesh, light settings) to 34 s (16 atoms, 128 k-points, spin-polarised, light settings) on 4 vCPUs (AMD EPYC), summing to 1.7 min.", "r²SCAN single point (8 atoms, 864 k-points, spin-polarised): 11 s on 16 vCPUs (AMD EPYC).", "r²SCAN relaxation (4 atoms, 9×9×9 k-mesh, spin-polarised, 4 steps): 13 s on 4 vCPUs (AMD EPYC).", "r²SCAN relaxation, 2 runs (spin-polarised): 11 s (4 atoms, 15×15×15 k-mesh, 4 steps) and 15 s (8 atoms, 392 k-points, 5 steps) on 16 vCPUs (AMD EPYC).", "r²SCAN single point with band energies, 4 runs (8 atoms, 864 k-points, spin-polarised): from 11 s (bands at 11 k-points) to 33 s (bands at 664 k-points) on 16 vCPUs (AMD EPYC), summing to 83 s.", "r²SCAN single point with density of states (8 atoms, 196 k-points, 1,568-point k-mesh for the density of states, spin-polarised): 14 s on 16 vCPUs (AMD EPYC).", "r²SCAN+SOC single point with density of states (8 atoms, 196 k-points, 1,568-point k-mesh for the density of states): 43 s on 16 vCPUs (AMD EPYC).", "r²SCAN+SOC single point with band energies (8 atoms, 196 k-points, bands at 11 k-points): 26 s on 16 vCPUs (Intel Xeon).", "Together these used 63 vCPU-minutes."]}}